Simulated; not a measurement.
{"material": "amorphous Zn₇₄Al₂₆ oxide", "family": "amorphous oxide semiconductors", "design": {"base": "Zn", "second": "Al", "second_percent": 26, "third": null, "third_percent": 0, "fourth": null, "fourth_percent": 0}, "nominal_atomic_percent": {"Al": 12.21, "O": 53.05, "Zn": 34.74}, "method": "One cell of this glass, which learned potentials quenched from the melt and DFT then relaxed. One cell's values scatter about the glass's. Springs kept the hot anions from pairing. So fast a quench leaves more disorder than a real glass has, and the composition may really crystallise or unmix. VASP then calculated the cells in r²SCAN+rVV10 at one k-point, without spin. A cell counts as relaxed if no force is over 0.15 eV/Å. A learned potential proposes how the ions follow a strain or a field, and directions in which it slides are pinned. That can leave one cell's modulus a fifth too high. The moduli are Voigt's averages, an upper bound. Neighbours are counted within 1.32 times the cation's usual distance to its three nearest anions, and their means are over the cations. The mean bond length averages each kind of bond's median. The formation energy is from the elements' crystals and molecules, whose runs had their own cutoff and k-meshes, with no correction. The electrons' responses are plain r²SCAN's. ε∞ is from our DFT code, by perturbation theory on a 3×3×3 mesh, with the cells as VASP had relaxed them. The ions' part of κ is VASP's, with Born charges from a finite field at one k-point. The spectrum is VASP's, of independent electrons on a 3×3×3 mesh, with the empty bands raised by HSE06's shift. Tauc's line is fitted where α is 30,000 to 200,000 per cm, and no gap is given where it ends well below the cells' lowest transitions. The index is at 633 nm, from our DFT code's ε∞, with that spectrum's dispersion.", "check_against_measurements": {"summary": "Against measurements on dense films and bulk glasses of oxides and oxynitrides, this method's mean error, and its root-mean-square error in a change, were: density 1% low and 5% (45 cases); Young's modulus 18% low and 21% (29 cases); index 1% high and 3% (34 cases); dielectric constant κ 3% low and 37% (76 cases); Tauc gap 13% low and 23% (31 cases, and 1 with no value). Over amorphous materials of all sorts, they were 1% high and 2% for 50 bond lengths, and 1% high and 13% for 53 coordination numbers. No formation energy or thermal conductivity was compared. Those cases had ε∞ from VASP's finite field at one k-point, so the index and κ with our DFT code's ε∞ haven't been compared with measurements.", "properties": {"density": {"bar": "met", "least_change_taken_as_resolved": "12%"}, "Young's modulus": {"bar": "missed, with an error in a change of 21% (23% among films), against a bar of 11% and 64% for predicting no change", "least_change_taken_as_resolved": "26%"}, "refractive index": {"bar": "missed, with an error in a change of 4.1% among films, against a bar of 3.5% and 19% for predicting no change", "least_change_taken_as_resolved": "7%"}, "dielectric constant κ": {"bar": "missed, with an error in a change of 37% (45% among films), against a bar of 15% and 90% for predicting no change", "least_change_taken_as_resolved": "57%"}, "mean bond length": {"bar": "missed, with an error in a change of 2.7% among films, against a bar of 2% and 22% for predicting no change", "least_change_taken_as_resolved": "4%"}, "mean coordination number": {"bar": "missed, with an error in a change of 13% (15% among films), against a bar of 10% and 69% for predicting no change", "least_change_taken_as_resolved": "17%"}}}, "atoms_in_the_cell": {"Al": 12, "O": 52, "Zn": 34}, "density_g_per_cm3": 4.87, "youngs_modulus_gpa": 105.125, "mean_coordination": 4.152, "mean_bond_length_angstrom": 1.937, "formation_energy_ev_per_atom": -2.055, "static_dielectric_constant": 11.268, "refractive_index": 1.94, "bulk_modulus_gpa": 99.67, "shear_modulus_gpa": 39.693, "electronic_dielectric_constant": 3.633, "hse06_gap_between_levels_at_gamma_ev": 3.094, "failures": [], "structure_from_the_learned_potential": {"cubic_cell_side_angstrom": 10.533, "positions_angstrom": {"Al": [[8.761, 0.019, 2.208], [9.853, 4.643, 8.661], [4.782, 0.065, 5.027], [2.83, 9.932, 7.271], [2.333, 5.182, 7.415], [0.44, 8.242, 2.808], [0.629, 1.664, 2.798], [5.858, 3.168, 5.44], [7.584, 4.929, 0.07], [2.764, 3.85, 2.116], [0.063, 8.631, 8.513], [7.45, 10.439, 7.154]], "O": [[2.577, 1.129, 7.037], [6.965, 9.345, 8.501], [3.701, 5.336, 8.491], [10.281, 6.702, 2.307], [5.177, 1.498, 9.83], [2.457, 2.612, 9.23], [9.421, 1.363, 3.292], [2.588, 10.26, 0.403], [7.647, 9.635, 3.177], [9.951, 10.112, 9.291], [8.073, 0.636, 0.667], [0.636, 7.816, 9.989], [7.528, 3.298, 9.997], [3.236, 6.892, 0.431], [2.239, 6.363, 6.119], [9.7, 7.534, 7.446], [5.303, 8.976, 0.557], [5.263, 7.222, 3.093], [4.332, 4.379, 1.4], [2.721, 3.769, 6.351], [1.344, 9.057, 7.397], [7.407, 5.302, 1.775], [7.891, 1.371, 7.956], [8.766, 10.091, 6.068], [10.205, 2.91, 8.999], [6.002, 10.114, 6.174], [4.713, 10.336, 3.261], [3.48, 9.556, 5.656], [1.4, 3.175, 3.327], [9.396, 4.425, 3.816], [5.318, 4.664, 4.579], [4.78, 1.854, 4.943], [8.645, 4.698, 7.338], [6.51, 2.671, 2.382], [1.666, 0.653, 3.847], [7.97, 6.951, 4.776], [0.122, 8.436, 4.55], [10.214, 9.558, 1.924], [9.165, 5.445, 10.048], [7.577, 2.77, 5.235], [2.613, 5.377, 3.197], [3.284, 2.074, 1.908], [8.032, 8.02, 0.617], [6.212, 5.76, 9.76], [0.438, 1.556, 1.062], [0.946, 5.256, 8.466], [6.142, 6.835, 6.744], [2.194, 8.498, 2.81], [0.069, 2.432, 6.04], [5.556, 3.498, 7.19], [4.022, 9.282, 8.43], [1.48, 4.535, 0.975]], "Zn": [[8.162, 2.982, 3.288], [3.411, 8.647, 10.296], [3.794, 2.653, 7.777], [8.596, 8.805, 4.674], [4.909, 1.779, 2.898], [2.938, 10.368, 2.34], [3.381, 1.528, 0.011], [9.655, 7.091, 0.445], [8.178, 6.63, 6.768], [9.256, 1.217, 5.371], [5.965, 8.962, 2.487], [7.25, 3.128, 8.061], [3.279, 5.123, 4.941], [9.283, 3.892, 5.679], [5.993, 6.636, 4.747], [5.442, 8.528, 7.296], [0.652, 10.236, 0.317], [1.019, 2.097, 7.791], [8.201, 9.511, 10.03], [4.247, 5.309, 10.328], [5.505, 10.219, 9.567], [5.765, 4.691, 2.591], [8.525, 6.088, 3.139], [8.981, 1.523, 9.606], [0.574, 4.97, 2.899], [6.308, 7.439, 0.124], [6.533, 2.023, 0.545], [3.443, 6.994, 2.42], [1.926, 2.283, 5.19], [0.703, 7.477, 6.186], [0.987, 3.016, 10.483], [1.864, 9.423, 4.647], [5.493, 5.418, 7.849], [1.576, 6.097, 10.25]]}}, "structure_relaxed_by_dft": {"cubic_cell_side_angstrom": 10.483, "positions_angstrom": {"Al": [[8.693, 0.05, 2.219], [9.808, 4.637, 8.606], [4.776, 0.036, 5.003], [2.817, 9.868, 7.24], [2.338, 5.14, 7.377], [0.442, 8.212, 2.79], [0.608, 1.665, 2.811], [5.842, 3.139, 5.424], [7.558, 4.902, 0.073], [2.751, 3.819, 2.104], [0.044, 8.61, 8.462], [7.43, 10.34, 7.141]], "O": [[2.605, 1.112, 7.027], [6.927, 9.249, 8.48], [3.694, 5.34, 8.444], [10.257, 6.678, 2.274], [5.094, 1.549, 9.691], [2.425, 2.648, 9.185], [9.359, 1.377, 3.295], [2.552, 10.226, 0.381], [7.592, 9.62, 3.201], [9.869, 10.076, 9.247], [7.989, 0.633, 0.677], [0.641, 7.811, 9.943], [7.501, 3.279, 9.936], [3.25, 6.849, 0.419], [2.246, 6.326, 6.083], [9.643, 7.469, 7.44], [5.273, 8.986, 0.533], [5.274, 7.132, 3.029], [4.322, 4.304, 1.375], [2.743, 3.731, 6.333], [1.322, 9.015, 7.344], [7.405, 5.234, 1.781], [7.81, 1.331, 7.943], [8.774, 10.031, 6.085], [10.131, 2.904, 8.941], [6.006, 10.022, 6.134], [4.697, 10.266, 3.241], [3.482, 9.473, 5.639], [1.405, 3.165, 3.318], [9.365, 4.438, 3.796], [5.317, 4.632, 4.564], [4.765, 1.825, 4.935], [8.591, 4.684, 7.296], [6.478, 2.654, 2.349], [1.641, 0.643, 3.848], [7.939, 6.929, 4.751], [0.125, 8.358, 4.531], [10.134, 9.522, 1.93], [9.136, 5.418, 10.006], [7.563, 2.747, 5.213], [2.636, 5.344, 3.181], [3.267, 2.035, 1.917], [7.943, 7.949, 0.668], [6.196, 5.725, 9.705], [0.405, 1.563, 1.072], [0.945, 5.242, 8.412], [6.101, 6.788, 6.695], [2.189, 8.474, 2.79], [0.075, 2.421, 6.021], [5.553, 3.467, 7.163], [3.997, 9.222, 8.398], [1.479, 4.528, 0.972]], "Zn": [[8.121, 3.015, 3.241], [3.372, 8.609, 10.252], [3.845, 2.584, 7.801], [8.566, 8.78, 4.669], [4.911, 1.759, 2.896], [2.92, 10.345, 2.329], [3.323, 1.538, 0.011], [9.596, 7.078, 0.428], [8.116, 6.615, 6.737], [9.149, 1.243, 5.368], [5.961, 8.908, 2.441], [7.285, 3.13, 7.98], [3.299, 5.08, 4.923], [9.276, 3.898, 5.641], [5.973, 6.614, 4.716], [5.379, 8.455, 7.252], [0.624, 10.191, 0.318], [1.035, 2.101, 7.753], [8.139, 9.449, 10.031], [4.225, 5.239, 10.265], [5.47, 10.213, 9.473], [5.72, 4.736, 2.573], [8.5, 6.104, 3.104], [8.912, 1.523, 9.582], [0.592, 4.97, 2.904], [6.225, 7.429, 0.052], [6.442, 2.046, 0.506], [3.426, 6.971, 2.402], [1.941, 2.265, 5.18], [0.682, 7.392, 6.161], [0.935, 3.026, 10.434], [1.846, 9.37, 4.653], [5.486, 5.362, 7.802], [1.579, 6.081, 10.188]]}}, "run_times": ["r²SCAN response to a field in our DFT code, 4 runs (98 to 100 atoms): 22 to 29 s each on one H100."]}